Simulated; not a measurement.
{"formula": "Ga2SnO4", "space_group": "Ama2", "property": "surface energy and band edges", "of": {"face": "(1 2 0)", "termination": "half a plane of O, with O at 0.79 Å and Ga at 0.88 Å beneath it as cut"}, "method": {"name": "r²SCAN on a slab, with HSE06 for the band edges that are marked so", "program": "dft", "known_error": "In our tests on ten faces, ionisation energies were on average 0.4 eV off in HSE06 and 0.8 in r²SCAN, and up to 1.1 and 1.7 too low (MgO), and seven faces' affinities 0.3 and 0.4 eV off on average, and up to 0.9 and 1.2; the surface energy is untested."}, "notes": ["The cut parts groups that share a corner in the crystal, and leaves the bridging O on only one of them. Such a face may bond again in a way that wasn't found, and lie much lower.", "The band edges are the crystal's own, and leave out the face's states in the gap.", "The cut leaves half of one plane on each side, and a face that ends in a whole plane can have very different values.", "The slab is bare and stoichiometric. A learned potential (PET-OMat) chose its cut and starting positions, from which r²SCAN relaxed it, with its middle held. A reconstruction may have been missed.", "The values leave out spin–orbit coupling.", "The remaining notes are on the crystal's structure and ground state.", "The gap in r²SCAN is typically 20 to 30% too narrow, by our tests."], "caution": "Some of these results are doubtful; see the notes after them.", "values": {"surface_energy_J_per_m2": 1.04, "ionisation_energy_eV": 6.8, "electron_affinity_eV": 3.32, "ionisation_energy_hse06_eV": 7.19, "electron_affinity_hse06_eV": 3.02, "gap_at_face_eV": 1.83, "filled_surface_states_above_valence_top_eV": 0.99, "empty_surface_states_below_conduction_bottom_eV": 0.67, "tensile_surface_stress_averaged_over_directions_N_per_m": -0.9, "outer_atoms_move_out_from_slab_middle_A": {"O": -0.06}}, "structure": {"cell": {"a": 8.456, "b": 9.568, "c": 5.162}, "sites": [["Ga", "8c", 0.0514, 0.1704, 0], ["Sn", "4b", 0.25, 0.0469, 0.4752], ["O", "4a", 0, 0, 0.1324], ["O", "4b", 0.25, 0.1855, 0.158], ["O", "8c", 0.07, 0.1895, 0.647]], "relaxed_in": "r²SCAN", "starting_structure": "a calculated one, made by putting other elements into a structure from the Materials Project or the Crystallography Open Database and relaxing it with the learned potential PET-OMat", "slab": {"atoms": 140, "thickness_A": 20.8, "surface_cell": {"a": 5.16, "b": 19.43, "gamma": 90.0}}}, "ground_state": {"method": "r²SCAN", "program": "dft", "energy_above_hull_meV_per_atom": 69, "magnetic_order": "none"}, "notes_on_the_results": {"notes": ["Relaxing forms new Sn–O bonds of 2.03 Å in place of severed ones.", "It moves Ga atoms by up to 1.2 Å, so the values are of a face that has rearranged, and may no longer end as it was cut.", "The cut breaks 6.0 Ga–O (1.82 to 1.85 Å) bonds per nm², besides 2.0 Sn–O (2.79 Å) contacts, for the two new faces together."]}, "run_times": {"this_property": ["The learned potential PET-OMat, first guess at the structure, which DFT may not use (14 atoms): 8 s on 4 vCPUs (Intel Xeon).", "The learned potential PET-OMat, screening and relaxations of candidate slabs, 4 runs (at most 128 atoms): from 92 s (1 face) to 13 min (13 faces) on 16 vCPUs (AMD EPYC), summing to 21 min.", "r²SCAN single point, 13 runs (cell with vacuum): from 13 s (56 atoms, 6 k-points) to 3.4 min (70 atoms, 70 k-points) on 16 vCPUs, summing to 13 min.", "r²SCAN single point, 12 runs: from 8 s (14 atoms, 72 k-points) to 3.1 min (56 atoms, 12 k-points, cell with vacuum) on 4 vCPUs, summing to 9.2 min.", "r²SCAN relaxation in a fixed cell, 3 runs (cell with vacuum): from 56 s (28 atoms, 12 k-points, 6 steps) to 1.8 min (42 atoms, 8 k-points, 8 steps) on 4 vCPUs, summing to 4.2 min.", "r²SCAN relaxation in a fixed cell, 7 runs (cell with vacuum): from 29 s (42 atoms, 12 k-points, 6 steps) to 4.4 min (140 atoms, 4 k-points, 10 steps) on 16 vCPUs (Intel Xeon), summing to 10 min.", "r²SCAN single point with band energies, 5 runs (cell with vacuum): from 47 s (42 atoms, 16 k-points, bands at 38 k-points) to 5.5 min (140 atoms, 8 k-points, bands at 13 k-points) on 16 vCPUs (Intel Xeon), summing to 13 min.", "r²SCAN single point with band energies, 2 runs (14 atoms, bands at 1 k-point): 5 s (32 k-points) and 6 s (48 k-points) on 4 vCPUs (AMD EPYC).", "HSE06 single point (14 atoms, 32 k-points): 13 s on 16 vCPUs (AMD EPYC).", "HSE06 single point, 5 runs (cell with vacuum): from 55 s (28 atoms, 9 k-points) to 4.4 min (84 atoms, 3 k-points) on 16 vCPUs (Intel Xeon), summing to 10 min.", "Together these used 19 vCPU-hours.", "These runs were for 6 cuts of its faces together."]}}